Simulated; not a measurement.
{"formula": "Ba6SrZr(BO3)6", "space_group": "R-3", "property": "large polarons", "method": {"name": "r²SCAN, by Fröhlich's model and Feynman's solution of it, from the band masses, the Born charges and the vibrations at Γ", "program": "dft", "known_error": "In our tests on six simple semiconductors and halides, the electrons' coupling lay within 20% of the value that follows from measurements in five (listed by Devreese, arXiv:cond-mat/0004497) and was half of it in CuCl (whose measured phonon we took from memory), and holes, edges of d or f bands and compounds of Pb, Bi or Po weren't tested."}, "notes": ["Masses are in electron masses, at the polar phonons' energy from each band edge, and α is the Fröhlich coupling. The model leaves out short-range forces, which can trap a carrier whatever its α.", "Here k is in the reciprocal vectors of the cell that is given.", "The remaining notes are on the crystal's structure and ground state.", "The gap in r²SCAN is typically 20 to 30% too narrow, by our tests."], "structure": {"cell": {"a": 12.982, "c": 9.627}, "sites": [["Ba", "18f", 0.0371, 0.4678, 0.3092], ["Sr", "3a", 0, 0, 0], ["Zr", "3b", 0, 0, 0.5], ["B", "18f", 0.0596, 0.1925, 0.2433], ["O", "18f", 0.0092, 0.2575, 0.1995], ["O", "18f", 0.0377, 0.8692, 0.1605], ["O", "18f", 0.0423, 0.1517, 0.3822]], "relaxed_in": "r²SCAN", "starting_structure": "a calculated one from the Materials Cloud three-dimensional crystals database, as copied in the data set Massive Atomic Diversity"}, "values": {"electron_frohlich_coupling": 8.42, "electron_polaron_binding_meV": null, "electron_polaron_mass_m_e": null, "hole_frohlich_coupling": null, "hole_polaron_binding_meV": null, "hole_polaron_mass_m_e": null, "mean_longitudinal_polar_phonon_meV": 50}, "ground_state": {"method": "r²SCAN", "program": "dft", "energy_above_hull_meV_per_atom": 0, "magnetic_order": "none"}, "notes_on_the_results": {"notes": ["ε∞ is 3.16 and ε₀ is 11.9, and 1/ε∞ − 1/ε₀, as a mean over directions, is 0.233. The longitudinal polar modes that screen most lie between 24 and 163 meV. One mean stands for them only roughly.", "Electrons, at Γ: the conductivity mass is 9.6, and α uses ⟨√m⟩² = 4.3. Summed over the polar modes, α is 8.42, and with a mean phonon of 50 meV the length √(ħ/2mω) is 4.2 Å. The polaron is bound by 522 meV, and its mass is 410. The polaron's binding and mass count as no value, since so strongly coupled a carrier may well trap itself and hop, which a large polaron's model doesn't describe. Many carriers would lie further from the edge than the band was followed, so the conductivity mass and the polaron's mass are rough. Another valley at a point near k = (0.93, −0.74, 0.28), 0.06 eV further from the gap, is left out.", "Holes, at a point near k = (0.05, 0.6, 0.24): the conductivity mass is 7.9, and α uses ⟨√m⟩² = 10. Summed over the polar modes, α is 12.83, and with a mean phonon of 50 meV the length √(ħ/2mω) is 2.8 Å. The polaron is bound by 1020 meV, and its mass is 3900. With the band's anisotropy, the coupling adds to the polaron's mass, to first order, as α = 15.21 would in a round band. By direction and band, the masses run from about 2.7 to 45 or more, so one mass stands for them only roughly. The polaron's binding and mass are unsure, since so strongly coupled a carrier may well trap itself and hop, which a large polaron's model doesn't describe. None of these numbers for the holes counts as a value, since in some directions their band turns back short of the energy at which its mass is fitted, so that the fitted masses jump from one direction to the next.", "Each band within 0.12 eV of an edge is calculated out to 0.4 Å⁻¹ from it, and interpolated smoothly between the calculated directions. The conductivity mass is from the carriers' mean squared speed in those bands, by Boltzmann's weights. Their kT is set to two fifths of the phonons' energy, so that a parabolic band's current would be carried at that energy.", "For the coupling and the range of masses, a band is taken as a parabola in each direction, which understates α and the polaron's mass where it flattens further out. Where it doesn't reach the phonons' energy, the parabola is fitted where it comes nearest to that, and is rough. In the coupling, a split-off band counts by its Boltzmann factor at 300 K, or is left out if it's over 0.04 eV away and flat in some direction. A polaron's mass is the conductivity mass times the factor that Feynman's whole solution gives for the ellipsoid that best fits its band."]}, "run_times": {"this_property": ["r²SCAN DFPT Γ-point phonons, permittivity and Born charges with their ground state (32 atoms, 3×3×3 k-mesh, further k-points of its own for the field's response): 65 s on 16 vCPUs (AMD EPYC).", "r²SCAN single point with band energies, 3 runs (32 atoms, 3×3×3 k-mesh): from 7 s (bands at 7 k-points) to 54 s (bands at 393 k-points) on 16 vCPUs, summing to 1.8 min.", "r²SCAN single point with band energies, 4 runs (32 atoms, 3×3×3 k-mesh): from 18 s to 45 s (both of those: bands at 19 k-points) on 4 vCPUs (Intel Xeon), summing to 1.9 min.", "Together these used 53 vCPU-minutes."]}}